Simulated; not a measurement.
{"formula": "La6RuRh2Ir", "space_group": "R3", "property": "optical response and colour of a metal", "method": {"name": "r²SCAN", "program": "dft", "known_error": "In our tests on 21 metals, its reflectance near 633 nm missed the measured one by 4 percentage points in the median, but by 19 to 28 in copper, TiN and AuAl₂, and in an earlier test by 38 in VN."}, "notes": ["The spectrum is that of independent particles, without local fields or spin–orbit coupling. The free electrons' damping isn't calculated, but taken as 0.1 eV. The transitions between bands are smeared by 0.1 eV, and their lifetimes, which would smooth peaks and dips, are left out.", "A reflectance is a flat surface's at normal incidence, and the colour is that of its mirror reflection in daylight. They and ε are means over polarisations. The film is free-standing and has that mean ε, and the sunlight is AM1.5G. The sphere is far smaller than the wavelength, and a value for a range is a mean over photon energy. The dip is the lowest clear local minimum from 390 to 750 nm, and its place is only rough.", "r²SCAN misplaces the f levels of La, so the transitions from or to them are unreliable.", "The lowest plasmon is taken as the first energy at which ε₁ rises through zero with an ε₂ under 2, or under 5 if that zero is sharp. The strongest peak of energy loss can lie far higher. Over 8 eV ε₁ often grazes zero, so the plasmon can be many eV wide, and another zero could have counted. Its energy hasn't been tested against measurement."], "structure": {"cell": {"a": 7.193, "c": 19.648}, "sites": [["La", "9b", 0.0039, 0.669, 0], ["La", "9b", 0.0037, 0.3384, 0.1657], ["Ru", "3a", 0, 0, 0.4118], ["Rh", "3a", 0, 0, 0.2512], ["Rh", "3a", 0, 0, 0.7526], ["Ir", "3a", 0, 0, 0.9142]], "relaxed_in": "r²SCAN", "starting_structure": "a calculated one from the Alexandria database"}, "values": {"unscreened_plasma_energy_of_free_electrons_eV": 2.66, "least_unscreened_plasma_energy_over_polarisations_eV": 2.48, "polarisation_of_plasmon_and_onset": "along c", "lowest_plasmon_eV": 9.89, "interband_onset_eV": null, "reflectance_percent": {"450 nm": 51, "550 nm": 49, "633 nm": 50, "650 nm": 51}, "permittivity_at_633_nm": {"ε1": 3.2, "ε2": 19}, "dip_in_reflectance": {"wavelength_nm": 580, "reflectance_percent": 48}, "interband_ε2": {"0.5 eV": 39, "0.75 eV": 31, "1 eV": 27, "1.25 eV": 25, "1.5 eV": 24, "2 eV": 19, "3 eV": 17, "5 eV": 6.9}, "colour_CIELAB": {"L*": 76, "a*": 0, "b*": -1, "C*": 1}, "sunlight_absorbed_by_an_opaque_piece_percent": 47, "daylight_through_a_10_nm_film_percent": 24, "width_of_hyperbolic_range_eV": 0.0, "absorption_of_a_small_sphere_in_water_um2_per_um3": {"400 to 700 nm": 13, "700 to 1350 nm": 5.1}, "mean_interband_ε2_from_800_to_2500_nm": 28}, "ground_state": {"method": "r²SCAN", "program": "dft", "energy_above_hull_meV_per_atom": 41, "magnetic_order": "none"}, "notes_on_the_results": {"notes": ["The free electrons' plasma energy is 2.66 eV (2.5 across c and 3.0 along c). The plasmon is given for light polarised along c, where the crystal conducts best. That polarisation's ε₁ first rises through zero at 0.70 eV, but with an ε₂ of 23 that is too damped to count as a plasmon. The lowest zero that is sharp, or has little loss, is the plasmon at 9.89 eV.", "For light polarised along c, the ε₂ of the transitions between bands is already over 1 at 0.3 eV, the lowest energy that is looked at, so no onset is given. A clear window, in which it stays under 1 just above the plasmon, is looked for only where the plasmon lies under 5 eV.", "At 633 nm, depending on the polarisation, it reflects 48% across c and 55% along c, a contrast of 7 points.", "The absorption of a small sphere of it in water has no strong, clear peak between 0.5 and 5 eV, but rises to 77 μm² per μm³ by 5 eV. The sphere's plasmon needs ε₁ near −3.5 and a small ε₂.", "From 2.27 eV to 3.19 eV, ε₁ is negative for one polarisation and positive for another, and that is the widest of several such stretches. But to count as hyperbolic it has to be larger in size than ε₂ in both, and no such range is 0.05 eV wide. Within that stretch it comes nearest at 2.77 eV, where ε is 4.2 + 17i across c and −4.2 + 17i along c."]}, "run_times": {"this_property": ["r²SCAN single point with independent-particle optics (10 atoms, 6×6×6 k-mesh, 240 bands, k·p interpolation between the k-points): 4.9 min on 4 vCPUs (AMD EPYC)."]}}